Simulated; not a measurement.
{"formula": "Sc11Pt4Al9", "space_group": "Cmmm", "property": "plasma frequency and Fermi velocity", "method": {"name": "r²SCAN", "program": "The DFT code and BoltzTraP2 26.3.1", "known_error": "In our tests on 28 metals, its plasma frequencies missed the measured ones by 13% in the median and were mostly too high, most of all in the magnets Fe and FeSn, at 1.7 and 2.6 times the measured."}, "notes": ["BoltzTraP2 interpolated the bands from 1419 irreducible k-points. The sums over the Fermi surface are at 300 K, without spin–orbit coupling. The plasma frequency is Drude's, unscreened. All electrons are taken to have one mean free path λ, which isn't calculated. Correlations that make electrons heavier are left out."], "values": {"plasma_frequency_eV": 2.92, "rms_fermi_velocity_1e5_m_per_s": 3.82, "resistivity_times_mean_free_path_1e-16_ohm_m2": 24.9, "lowest_plasma_frequency_eV": 1.65, "highest_plasma_frequency_eV": 4.33, "resistivity_times_mean_free_path_along_best_axis_1e-16_ohm_m2": 13.0, "resistivity_times_mean_free_path_along_worst_axis_1e-16_ohm_m2": 53.2}, "structure": {"cell": {"a": 13.483, "b": 20.35, "c": 3.322}, "sites": [["Sc", "2a", 0, 0, 0], ["Sc", "4g", 0.304, 0, 0], ["Sc", "4i", 0, 0.1611, 0], ["Sc", "4i", 0, 0.3714, 0], ["Sc", "8p", 0.2352, 0.1746, 0], ["Pt", "8q", 0.1568, 0.3974, 0.5], ["Al", "2c", 0.5, 0, 0.5], ["Al", "8q", 0.1027, 0.2649, 0.5], ["Al", "8q", 0.1435, 0.071, 0.5]], "relaxed_in": "r²SCAN", "starting_structure": "a calculated one from the Alexandria database"}, "ground_state": {"method": "r²SCAN", "program": "dft", "energy_above_hull_meV_per_atom": 5, "magnetic_order": "none"}, "notes_on_the_results": {"notes": ["The plasma frequency is 4.33 eV along c, 2.04 along a and 1.65 along b, with a root mean square of 2.92. On their own k-mesh, these sums have 0.43 states per eV and atom at the Fermi level.", "The resistivity times λ is 13.0 × 10⁻¹⁶ Ω m² along c, 40.3 along a and 53.2 along b, with a harmonic mean of 24.9."]}, "run_times": {"this_property": ["r²SCAN single point with band energies, 10 runs (24 atoms, 108 k-points): from 17 s (bands at 36 k-points) to 1.7 min (bands at 710 k-points) on 16 vCPUs (AMD EPYC), summing to 9.9 min.", "BoltzTraP2, band interpolation and Boltzmann transport, 5 runs (24 atoms, 15 bands): from 3 s (96 irreducible k-points) to 18 s (1,419 irreducible k-points) on 4 vCPUs (AMD EPYC), summing to 38 s.", "Together these used 2.7 vCPU-hours."]}}